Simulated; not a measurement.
{"formula": "Ba2EuNbO6", "space_group": "C2/c", "property": "dielectric response", "method": {"name": "r²SCAN finite displacements for the vibrations and the Born charges, by forces and Berry phases, and HSE06 perturbation theory for the electronic permittivity, at 0 K, in its magnetic order and averaged over that order's domains", "program": "dft", "known_error": "In our tests of this method on magnetic insulators in which HSE06 gave a value, most of them with a U, the electronic permittivity was typically 5% from the measured one (12 crystals, whose mean errors reached 10%), and the static one typically 7% (15, many measured at room temperature, whose mean errors reached 21%)."}, "notes": ["Perturbation theory here doesn't take r²SCAN with spin, so the electronic permittivity is HSE06's, on the same structure. In our tests HSE06's electronic permittivity was 5% below the measured one in MnO, but 20 and 51% above it in two compounds of Eu.", "The indices and the reflectance, at normal incidence, hold well below the gap and above the vibrations, and the polarisability is by Clausius and Mossotti's relation. A single permittivity is a mean over directions, and the single index and the reflectance follow from the mean electronic permittivity. The principal indices are listed lowest first, and the birefringence is their spread.", "Tensors have x along a and y in the plane of a and b, and a Born tensor is that of the atom at its site's listed position, with a row for each direction of the field. An element's sites are numbered in the structure's order.", "The listed frequencies are harmonic, at Γ and transverse, with each degenerate set given once. Stability away from Γ wasn't calculated.", "The remaining notes are on the crystal's structure and ground state.", "The crystal's structure is within 0.1 Å of space group C2/m.", "r²SCAN puts Eu's filled 4f levels too high, which narrows the gap of a compound of divalent Eu or closes it, and its volume can be 5% too small. It also binds trivalent Eu too weakly, by about 0.6 eV for each Eu atom beyond its usual error, in our test against measurement.", "Beside the open 4f shell of trivalent Ce, Eu or Yb, the gap in r²SCAN usually opens at the 4f levels, and was 4 to 8 times too narrow in our tests on five oxides.", "r²SCAN can choose the wrong magnetic order, or give one to a crystal that really has none."], "caution": "Some of these results are doubtful; see the notes after them.", "values": {"static_permittivity": 42.9, "electronic_permittivity": 4.31, "ionic_permittivity": 38.6, "refractive_index": 2.08, "principal_refractive_indices": [2.071, 2.072, 2.085], "birefringence": 0.013, "reflectance_below_the_gap": 0.122, "electronic_polarisability_Å3_per_formula_unit": 19.4, "static_permittivity_tensor": [[39.3, 0, -3.4], [0, 48.5, 0], [-3.4, 0, 40.9]], "electronic_permittivity_tensor": [[4.31, 0, 0.03], [0, 4.29, 0], [0.03, 0, 4.32]], "born_charges_e": [{"site": "Ba", "mean": 2.71, "tensor": [[2.71, 0.02, 0.1], [0, 2.69, 0], [0.05, 0.01, 2.73]]}, {"site": "Eu", "mean": 4.71, "tensor": [[4.76, 0.04, -0.21], [0.02, 4.64, 0], [0.34, -0.03, 4.72]]}, {"site": "Nb", "mean": 7.26, "tensor": [[7.26, 0, 0.17], [0, 7.18, 0], [-0.18, 0, 7.33]]}, {"site": "O1", "mean": -2.9, "tensor": [[-2.31, 0.74, -0.67], [0.77, -3.38, 1.28], [-0.7, 1.25, -3.0]]}, {"site": "O2", "mean": -2.9, "tensor": [[-2.29, -0.75, -0.67], [-0.77, -3.38, -1.28], [-0.68, -1.27, -3.02]]}, {"site": "O3", "mean": -2.9, "tensor": [[-4.11, -0.01, 1.26], [-0.01, -1.84, 0.01], [1.25, 0.01, -2.74]]}], "infrared_active_frequencies_cm-1": [64, 71, 81, 93, 98, 105, 119, 129, 151, 157, 158, 168, 170, 171, 183, 193, 200, 231, 287, 288, 289, 344, 348, 401, 474, 474, 485, 505, 505, 754], "permittivity_that_each_adds": [0.01, 0.0, 0.0, 0.01, 7.76, 5.35, 2.19, 0.04, 0.5, 3.7, 5.24, 3.24, 0.1, 3.39, 0.22, 0.01, 0.45, 0.19, 1.15, 1.28, 1.38, 0.01, 0.0, 0.0, 0.85, 0.81, 0.75, 0.0, 0.0, 0.0], "other_optical_frequencies_cm-1": [46, 54, 66, 76, 82, 99, 99, 105, 132, 143, 159, 165, 197, 235, 253, 290, 291, 362, 368, 377, 403, 437, 444, 487, 493, 685, 773], "highest_polar_longitudinal_frequency_cm-1": 754}, "measured": ["The measured static permittivity is 40, by microwave dielectric resonance, on a ceramic of 98% density, for the crystal whose published structure has space group I4/m (Abdul Khalam et al., Materials Science and Engineering B, 2004).", "A static permittivity can change greatly with temperature where a phonon is soft.", "Measured on Ba(Eu0.5Nb0.5)O3 (alloy): static permittivity 40 (ceramic, microwave frequency)."], "structure": {"cell": {"a": 10.459, "b": 6, "c": 10.416, "beta": 108.93}, "sites": [["Ba", "8f", 0.1231, 0.2493, 0.6243], ["Eu", "4c", 0.25, 0.25, 0], ["Nb", "4e", 0, 0.249, 0.25], ["O", "8f", 0.1007, 0.0141, 0.3802], ["O", "8f", 0.1019, 0.484, 0.3788], ["O", "8f", 0.1428, 0.2468, 0.1606]], "relaxed_in": "r²SCAN", "starting_structure": "a calculated one from the Materials Project"}, "ground_state": {"method": "r²SCAN", "program": "dft", "energy_above_hull_meV_per_atom": 0, "magnetic_order": "ferromagnetic", "kind_of_order_is_decided_in_this_method": false}, "notes_on_the_results": {"notes": ["Of the 38.6 that the ions add to the mean permittivity, 7.76 comes from the vibration at 98 cm⁻¹ (kinetic energy 49% Ba and 36% O), 5.35 from that at 105 cm⁻¹ (52% Ba, 29% O and 11% Eu) and 5.24 from that at 158 cm⁻¹ (54% Eu and 42% O). The polar vibrations' mean frequency, weighted by what each adds and taken over inverse squares, is 134 cm⁻¹.", "The lowest optical vibration's kinetic energy is 99% O, and the highest one's 100% O.", "Where the gap without exact exchange is narrow or closed, as it is here, HSE06's electronic permittivity can be far off.", "Whether it has a gap depends on its magnetic state, since it is a metal in at least one other that was tried.", "The structure's symmetry forbids piezoelectricity.", "For comparison, the crystal was relaxed again and calculated wholly in PBEsol, with a U of 8.8 eV on Eu. Its volume there is 1.8% smaller. Its gap on the k-mesh is then 3.11 eV. That gives a mean electronic permittivity of 4.99 and a static one of 48.4, with the lowest vibration at 53 cm⁻¹. That relaxation, and any run in PBEsol with phonons or Berry phases, count in this record's times, but not in its values.", "The remaining notes are on the crystal's structure and ground state.", "The crystal's relaxation began in space group I4/m with 10 atoms in the primitive cell, and didn't keep that symmetry.", "Its Eu has a moment of about 6 μB, which marks it as trivalent, or nearly so. The real trivalent ion has no moment in its ground state, since its orbital moment, which is left out here, cancels its spin. r²SCAN also puts its one empty majority-spin 4f level at or just above the Fermi level, which closes any real gap or makes it far too narrow."]}, "run_times": {"this_property": ["r²SCAN finite-difference Γ-point phonons with their ground state (20 atoms, 108 k-points, spin-polarised): 58 min on 16 vCPUs (Intel Xeon).", "r²SCAN single point with Berry-phase polarisation, 61 runs (20 atoms, 144 k-points, spin-polarised): 57 s to 3.2 min each on 16 vCPUs (Intel Xeon), summing to 1.7 h.", "HSE06 single point (20 atoms, 32 k-points, spin-polarised): 4.4 min on 16 vCPUs (Intel Xeon).", "HSE06 DFPT permittivity and Born charges with their ground state (20 atoms, 32 k-points, further k-points of its own for the field's response, spin-polarised): 10 min on 32 vCPUs (AMD EPYC).", "PBEsol+U single point, 4 runs (20 atoms, spin-polarised): from 25 s (24 k-points, light settings) to 81 s (32 k-points) on 4 vCPUs, summing to 3.1 min.", "PBEsol+U search for the lowest filling of the orbitals, 2 runs (20 atoms, 12 k-points, spin-polarised, light settings): 37 s to 4.7 min each on 4 vCPUs (Intel Xeon 6975P-C).", "PBEsol+U relaxation (20 atoms, 32 k-points, spin-polarised, 6 steps): 1.9 min on 4 vCPUs (Intel Xeon 6975P-C).", "PBEsol+U relaxation (20 atoms, 140 k-points, spin-polarised, 2 steps): 6 s on one H100 GPU.", "PBEsol+U single point with band energies (20 atoms, 140 k-points, bands at 146 k-points, spin-polarised): 92 s on 16 vCPUs (Intel Xeon).", "PBEsol+U single point with band energies, 2 runs (20 atoms, 140 k-points, spin-polarised): 4 s (bands at 15 k-points) and 4 s (bands at 52 k-points) on one H100 GPU.", "PBEsol+U DFPT Γ-point phonons, permittivity and Born charges with their ground state (20 atoms, 32 k-points, 144-point k-mesh for the field's response in a reduced basis, spin-polarised): 91 min on 16 vCPUs (Intel Xeon).", "Together these used 75 vCPU-hours and 14 s of an H100."]}}